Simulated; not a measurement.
{"title": "Diffusion of Re through NiAl, by Ni vacancies", "series": ["Guests in NiAl, on the Ni site", "Re in intermetallic compounds, on a host atom's site"], "method": "Plane-wave PAW DFT in our DFT code, in a neutral periodic cell of the ideal crystal, of fixed size, at 0 K, with no zero-point energy or spin–orbit coupling. The learned potential PET-OMat-S 1.0 proposed starting structures, and gives none of the values. r²SCAN relaxed them with quicker settings: a 2×2×2 k-mesh, a smearing of 0.2 eV, coarser grids, larger cores for a host's late metals, and plane waves that fade out around 390 eV. r²SCAN's energies are single points at those structures, on a 6×6×6 mesh (interpolated from a coarser one) with that cutoff at 510 eV and a search for lower electronic and magnetic states, and are extrapolated from a smearing of 0.1 eV to none. PBEsol, RPBE and optB86b-vdW gave single points on the coarse mesh, with spin only where r²SCAN has moments and with those structures stretched to each one's own lattice, and take r²SCAN's correction for the mesh.", "search": "The potential found 7 forms and tried 36 paths between them. r²SCAN then made 7 relaxations, screened the saddles that could matter by single points, and made 4 climbing-image elastic bands, from bent starts. No saddle's vibrations were calculated. The search allows one vacancy, within 5.2 Å of the guest, and at most one host atom on a wrong site, so it leaves out clusters of vacancies. This is diffusion through the perfect lattice, while in a real film grain boundaries are often much faster.", "definitions": "The migration barrier is the highest saddle of the lowest path found on which the guest can travel without end, over the defect's lowest form. The pair has to travel as a whole, so the vacancy must also get round the guest, or leave it and come back. A binding energy is positive where the two attract. The activation energies are the highest saddle over the lone guest on its site, with and without the cost of making the vacancy, and hold at low temperature while few guests are paired. But where a vacancy costs less than the binding energy, most guests on these sites are paired in equilibrium, so the one with equilibrium vacancies counts from the pair, and equals the migration barrier. Clusters aren't allowed for. A guest that prefers another sort of site has to pay that difference too. A removed host atom goes to a reservoir at either of two limits. Each is where the host meets that pure element (face-centred cubic Ni; face-centred cubic Al) or, if that comes first, where the other element's vacancies cost nothing. Each method has its own limits, which are named as in r²SCAN. These are outer bounds, which ignore antisites, the host's other compounds and any that the guest would form. A relaxation volume is by how much the defect would swell a free crystal, and directions are on the conventional cell's three axes.", "known_errors": "Against measurements, the main method's activation energies with equilibrium vacancies, taken at a pure element's chemical potential or midway between the two and not at these records' narrower limits, were 51% off on average (2.25 eV, and at worst 101% too high, for Mo in MoSi₂) for 10 cases in TiC, ZrC, NbC, NiAl, MoSi₂, TiSi₂, CoSi₂ and TiN, and 9 were too high. That misses our mark for the values. The other functionals erred alike. The cell's size and the search's limits explain a part. The rest, which wasn't tested, is probably that real samples are off stoichiometry, and diffuse by clusters of defects or along boundaries. So diffusion in a real film may be many decades faster. The barrier wasn't checked apart from the other terms. In tests, a final mesh 1.6 times as dense moved 9 barriers by 0.01 eV on average (0.4% of their size, and 0.03 eV at most), and 21 vacancies' formation energies by 0.03 eV on average (1.4% of their size, and 0.13 eV at most). Cells of twice the size moved 14 barriers by 0.09 eV on average (3.0% of their size, and 0.39 eV at most), and 12 vacancies' formation energies by 0.07 eV on average (2.3% of their size, and 0.29 eV at most). VASP in our DFT code's place moved 7 barriers by 0.01 eV on average (0.3% of their size, and 0.02 eV at most), and 4 vacancies' formation energies by 0.01 eV on average (0.3% of their size, and 0.02 eV at most). The search can miss a lower path or form. Of 53 routes that a test searched again, twice as hard and with other potentials, 4 ended with a saddle or a resting form over 0.1 eV lower, and 2 with one that much higher, by up to 23% of the barrier. Binding energies are less sure in proportion. The denser mesh moved 7 of them by 0.03 eV on average (9% of their size, and 0.06 eV at most), and the larger cells moved 10 by 0.04 eV (10%, and 0.14 eV at most).", "host": {"name": "NiAl", "structure": "CsCl type", "space_group": "Pm-3m (221)", "r²SCAN lattice constants, Å": [2.864, 2.864, 2.864], "r²SCAN bulk modulus, GPa": 176, "supercell": "108 sites, at least 12.15 Å from their images", "formation energy, eV per atom": {"r²SCAN": -0.67, "PBEsol": -0.67, "RPBE": -0.64, "optB86b-vdW": -0.66}, "r²SCAN mean Bader charges, e": {"Ni": -1.94, "Al": 1.94}, "r²SCAN chemical potentials, in eV from the pure elements'": {"Ni-rich": {"Ni": 0.0, "Al": -1.35}, "Al-rich (where Ni vacancies cost nothing)": {"Ni": -1.06, "Al": -0.29}}}, "values": {"migration barrier, eV": {"r²SCAN": 3.68, "PBEsol": 3.51, "RPBE": 3.34, "optB86b-vdW": 3.4}, "vacancy's formation energy, eV": {"against pure Ni": {"r²SCAN": 1.06, "PBEsol": 1.12, "RPBE": 1.04, "optB86b-vdW": 1.06}, "Ni-rich": {"r²SCAN": 1.06, "PBEsol": 1.12, "RPBE": 1.04, "optB86b-vdW": 1.06}, "Al-rich (where Ni vacancies cost nothing)": {"r²SCAN": 0.0, "PBEsol": 0.0, "RPBE": 0.0, "optB86b-vdW": 0.0}}, "activation energy with equilibrium vacancies, eV": {"Ni-rich": {"r²SCAN": 4.66, "PBEsol": 4.55, "RPBE": 4.32, "optB86b-vdW": 4.4}, "Al-rich (where Ni vacancies cost nothing)": {"r²SCAN": 3.68, "PBEsol": 3.51, "RPBE": 3.34, "optB86b-vdW": 3.4}}, "binding energy of the lowest pair, eV": {"r²SCAN": 0.08, "PBEsol": 0.07, "RPBE": 0.07, "optB86b-vdW": 0.07}, "activation energy at a fixed concentration of vacancies, eV": {"r²SCAN": 3.6, "PBEsol": 3.43, "RPBE": 3.28, "optB86b-vdW": 3.34}, "r²SCAN binding energy of a pair 4.96 Å apart, eV": 0.0, "the path's highest hop that moves the guest": {"in which": "the guest moves 2.95 Å", "its top over the lowest pair, eV": {"r²SCAN": 3.68, "PBEsol": 3.51, "RPBE": 3.34, "optB86b-vdW": 3.4}}, "directions": "That barrier is for travel in all three dimensions.", "agreement": "r²SCAN, PBEsol, RPBE and optB86b-vdW put the migration barrier from 3.34 to 3.68 eV, a spread of 9% of r²SCAN's value."}, "rates": {"about": "Each is log₁₀ of a rate in s⁻¹, as ν exp(−E/kT) with that functional's energy. ν is 3.2 THz, the frequency in a sine-shaped well of the limiting hop's r²SCAN height, length and mass. That leaves out the entropy and the number of equivalent hops, which can add two or more decades, and an error of 0.1 eV is 0.75 decades at 400 °C.", "one pair's passages over the highest saddle": {"100 °C": {"r²SCAN": -37.1, "PBEsol": -34.9, "RPBE": -32.7, "optB86b-vdW": -33.5}, "400 °C": {"r²SCAN": -15.0, "PBEsol": -13.7, "RPBE": -12.5, "optB86b-vdW": -13.0}, "800 °C": {"r²SCAN": -4.8, "PBEsol": -4.0, "RPBE": -3.2, "optB86b-vdW": -3.5}}}, "the lowest form, in r²SCAN": {"form": "The guest is on a site of Ni, 0.02 Å from its centre. Empty site: Ni (4.0 Å from the guest).", "guest's nearest atoms' distances, Å": {"Al": [2.53, 2.53, 2.53, 2.53, 2.53, 2.53, 2.54, 2.54], "Ni": [2.87, 2.88, 2.88, 2.88, 2.9, 2.9]}, "guest's Bader charge, e": -3.81, "guest's Bader volume, Å³": 28.4, "guest's moment, μB": 0.0, "relaxation volume, Å³": 3.1, "atoms around the guest (x y z from it, Å)": "Al 1.47 1.43 1.47; Al 1.47 -1.43 1.47; Al 1.44 1.46 -1.48; Al -1.48 -1.46 1.44; Al 1.44 -1.46 -1.48; Al -1.48 1.46 1.44; Al -1.47 -1.45 -1.47; Al -1.47 1.45 -1.47; Ni -0.06 0.00 2.87; Ni 2.88 0.00 -0.06; Ni -0.01 2.88 -0.01; Ni -0.01 -2.88 -0.01; Ni -0.02 0.00 -2.90; Ni -2.90 0.00 -0.02"}, "the highest saddle, in r²SCAN": {"on a hop in which": "the guest moves 2.95 Å", "guest's nearest atoms' distances, Å": {"Al": [2.4, 2.4, 2.4, 2.4]}, "guest's moment, μB": 0.0, "relaxation volume, Å³": 5.7, "atoms around the guest (x y z from it, Å)": "Al -1.70 1.70 0.00; Al 1.70 1.70 0.00; Al -1.70 -1.70 0.00; Al 1.70 -1.70 0.00; Ni 0.00 2.87 -1.36; Ni 0.00 2.87 1.36; Ni -2.87 0.00 1.37; Ni -2.87 0.00 -1.37; Ni 2.87 0.00 1.37; Ni 2.87 0.00 -1.37; Ni 0.00 -2.87 -1.37; Ni 0.00 -2.87 1.37; Al 1.38 1.38 2.76; Al -1.38 1.38 -2.76; Al -1.38 1.38 2.76; Al 1.38 1.38 -2.76; Al -1.38 -1.38 2.76; Al -1.38 -1.38 -2.76; Al 1.38 -1.38 -2.76; Al 1.38 -1.38 2.76"}, "path": {"about": "Energies here are r²SCAN's with the quicker settings, over form A, which is the lowest with the final ones. These hops can be repeated without end, and each round advances the guest by 1.65 Å along [1 1 -1] on average.", "forms": {"A": {"energy, eV": 0.0, "form": "The guest is on a site of Ni, 0.02 Å from its centre. Empty site: Ni (4.0 Å from the guest)."}, "B": {"energy, eV": 0.28, "form": "The guest is on a site of Ni, 0.04 Å from its centre. Empty site: Ni (2.9 Å from the guest)."}}, "hops": [{"from": "A", "to": "B", "in which": "an atom of Ni moves 2.97 Å", "top, eV": 2.83}, {"from": "B", "to": "B", "in which": "the guest moves 2.95 Å", "top, eV": 3.75}, {"from": "B", "to": "A", "in which": "an atom of Ni moves 2.97 Å", "top, eV": 2.83}]}, "run_times": ["r²SCAN relaxation of the perfect supercell, in our DFT code (108 atoms): 32 s on 16 vCPUs (AMD EPYC).", "r²SCAN single points at the full cutoff, on the fine mesh with a search for lower electronic states, and on the coarse mesh, in our DFT code, 2 runs (107 to 108 atoms): 1,017 to 1,197 s each on 16 vCPUs (AMD EPYC).", "single points in PBEsol, RPBE, optB86b-vdW, in our DFT code, 2 runs (107 to 108 atoms): 82 to 93 s each on 8 vCPUs (AMD EPYC).", "relaxations of a reference crystal or molecule in each functional, in our DFT code, 8 runs (1 to 2 atoms): 6 to 23 s each on 8 vCPUs (AMD EPYC, Intel Xeon).", "a search for forms and paths with the learned potential PET-OMat-S 1.0, which only proposes structures (107 atoms): 401 s on 8 vCPUs (Intel Xeon).", "a stretch of the search for the lowest path, which is many r²SCAN relaxations and elastic bands, in our DFT code (107 atoms): 72 s on one H100.", "r²SCAN single points at the full cutoff, on the fine mesh with a search for lower electronic states, and on the coarse mesh, in our DFT code, 6 runs (107 to 108 atoms): 45 to 73 s each on one H100.", "single points in PBEsol, RPBE, optB86b-vdW, in our DFT code, 2 runs (107 to 108 atoms): 20 to 25 s each on one H100.", "a search for single sites' forms with the learned potential PET-OMat-S 1.0, which only proposes structures, 2 runs (107 to 108 atoms): 40 to 409 s each on 4 vCPUs (AMD EPYC).", "r²SCAN relaxations of one site, in our DFT code, 2 runs (107 to 108 atoms): 25 to 159 s each on 8 vCPUs (AMD EPYC, Intel Xeon)."]}